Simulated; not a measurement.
{"formula": "RuIr2", "space_group": "P-3m1", "property": "surface energy and work function", "of": {"face": "(1 0 -1 0)", "terminations": ["Ru, with Ir at 0.78 Å beneath it as cut", "Ir, with Ir at 0.78 Å beneath it as cut"]}, "method": {"name": "r²SCAN on a slab", "program": "dft", "known_error": "In our r²SCAN tests, work functions were 0.2 eV too low on average and up to 0.7 (37 faces of 16 crystals), and five elements' mean surface energies within 21% of measurement; compounds' are untested."}, "notes": ["The surface stress is rough: in our test on one face of a metal, it went from 0.8 to 1.9 N/m with the mesh and the thickness.", "The cut breaks 27.9 Ir–Ir (2.70 to 2.76 Å), 16.7 Ru–Ir (2.68 Å) and 11.2 Ru–Ru (2.70 Å) bonds per nm², for the two new faces together.", "The slab's two sides differ, so its energy and stress are their means, and any pair of numbers is in the order of the terminations.", "The slab is bare and stoichiometric. A learned potential (PET-OMat) chose its cut and starting positions, from which r²SCAN relaxed it, with its middle held. A reconstruction may have been missed, and no other thickness was tried.", "The values leave out spin–orbit coupling."], "values": {"mean_surface_energy_J_per_m2": 3.13, "work_function_eV": [4.71, 5.27], "mean_tensile_surface_stress_averaged_over_directions_N_per_m": 3.2, "outer_atoms_move_out_from_slab_middle_A": [{"Ru": -0.16}, {"Ir": -0.13}]}, "structure": {"cell": {"a": 2.701, "c": 6.635}, "sites": [["Ru", "1a", 0, 0, 0], ["Ir", "2d", "1/3", "2/3", 0.328]], "relaxed_in": "r²SCAN", "starting_structure": "a calculated one from the Alexandria database", "slab": {"atoms": 21, "thickness_A": 16.4, "surface_cell": {"a": 2.7, "b": 6.63, "gamma": 90.0}}}, "ground_state": {"method": "r²SCAN", "program": "dft", "energy_above_hull_meV_per_atom": 23, "magnetic_order": "none"}, "notes_on_the_results": {"notes": ["Another cut of this face gives 3.14 J/m²."]}, "run_times": {"this_property": ["The learned potential PET-OMat, first guess at the structure, which DFT may not use (3 atoms): 8 s on 4 vCPUs (Intel Xeon).", "The learned potential PET-OMat, screening and relaxations of candidate slabs, 3 runs (at most 112 atoms): from 22 s (1 face) to 65 s (14 faces) on 16 vCPUs (AMD EPYC), summing to 1.9 min.", "r²SCAN relaxation in a fixed cell, 3 runs (cell with vacuum): from 7 s (6 atoms, 196 k-points, 4 steps) to 2.2 min (21 atoms, 84 k-points, 5 steps) on 4 vCPUs (Intel Xeon 6975P-C), summing to 4.1 min.", "r²SCAN relaxation in a fixed cell (42 atoms, 42 k-points, cell with vacuum, 6 steps): 71 s on 16 vCPUs (Intel Xeon).", "r²SCAN single point, 7 runs: from 12 s (6 atoms, 400 k-points, cell with vacuum) to 5.6 min (21 atoms, 160 k-points, cell with vacuum) on 4 vCPUs, summing to 13 min.", "r²SCAN single point (42 atoms, 100 k-points, cell with vacuum): 2.2 min on 16 vCPUs (Intel Xeon).", "Together these used 2.5 vCPU-hours.", "These runs were for 4 cuts of its faces together."]}}